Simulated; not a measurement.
{"formula": "MgIn2Se4", "space_group": "R-3m", "property": "lattice thermal conductivity", "of": {"temperature_K": 600}, "method": {"name": "the phonons' Boltzmann equation with three-phonon, four-phonon and isotope scattering, and wave-like tunnelling between branches, on forces from r²SCAN+rVV10", "program": "The DFT code, phono3py 4.13 and FourPhonon 1.3, with our own scripts for the force constants", "known_error": "In our test of r²SCAN+rVV10 near 300 K on 14 crystals of layers or chains, and none of molecules, it was typically a factor of 1.4 from the measured value, and mostly too high."}, "notes": ["The crystal is taken as perfectly ordered, and any mixing of its elements on one kind of site, as in a solid solution, would usually lower the conductivity, and greatly if their masses differ widely.", "The conductivity is a mean over directions, for the perfect lattice as it is at 0 K, whether or not that survives to this temperature.", "The force constants were fitted to the forces in 114 randomly displaced supercells, with Born charges found by perturbation theory with r²SCAN.", "Across weak bonds the value is the least sure: in three layered crystals, other random supercells moved it by 11 to 24%, and the ratio of the best direction to the worst by up to 37%.", "The strongest bonds set the cubic forces' share, which says little of a loosely held atom.", "The carriers' medians are weighted by the heat that each mode carries, and that of the free path needn't be the product of the other two. These medians follow whichever modes still carry the heat, so more scattering can raise them.", "The carriers' speed along a direction is only its part that way, and the figures that name no direction are of the mean.", "Branches are counted from the lowest at each wavevector.", "The phonons' mesh has 1,521 wavevectors, and a listed mode's share of the heat is that of all its equivalent wavevectors together. The modes nearest Γ also stand for the longer waves that the mesh misses, so their shares, and those of the lowest frequencies, depend on the mesh. The four-phonon rates are sampled at random, so the lifetime and share of a mode that is scattered mostly that way can be far off.", "Tunnelling between branches is in the conductivity, and is left out of the shares of the heat and of the medians.", "An element's sites are numbered in the order in which the structure lists them.", "Wavevectors q are in the reciprocal axes of the conventional cell."], "caution": "Some of these results are doubtful; see the notes after them.", "structure": {"cell": {"a": 4.067, "c": 39.796}, "sites": [["Mg", "3a", 0, 0, 0], ["In", "6c", 0, 0, 0.2366], ["Se", "6c", 0, 0, 0.1273], ["Se", "6c", 0, 0, 0.2994]], "relaxed_in": "r²SCAN+rVV10", "starting_structure": "a calculated one from the Materials Project"}, "values": {"conductivity_W_per_m_K": 2.8, "conductivity_by_axis_W_per_m_K": {"a": 3.9, "b": 3.9, "c": 0.74}, "isotopically_pure_conductivity_W_per_m_K": 2.9, "conductivity_in_100_nm_grains_W_per_m_K": 2.2, "conductivity_by_axis_within_one_100_nm_grain_W_per_m_K": {"a": 3.0, "b": 3.0, "c": 0.48}, "frequency_below_which_heat_is_carried_in_100_nm_grains_cm-1": {"50%": 49, "90%": 86}, "percent_of_heat_by_the_lowest_three_branches_in_100_nm_grains": 49, "lattice_thermal_diffusivity_mm2_per_s": 1.9, "isochoric_heat_capacity_MJ_per_m3_K": 1.51, "heat_carriers": {"median_free_path_nm": 22, "median_speed_km_per_s": 1.8, "median_lifetime_ps": 11, "percent_of_heat_capacity_that_carries_half_the_heat": 2.6}, "heat_carriers_along_the_best_direction": {"median_speed_km_per_s": 1.5, "median_lifetime_ps": 10, "percent_of_heat_capacity_that_carries_half_the_heat": 1.9}, "heat_carriers_along_the_worst_direction": {"median_speed_km_per_s": 1.3, "median_lifetime_ps": 36, "percent_of_heat_capacity_that_carries_half_the_heat": 0.11}, "frequency_below_which_heat_is_carried_cm-1": {"50%": 44, "90%": 80}, "percent_of_heat_by_frequency_cm-1": {"0 to 20": 14, "20 to 30": 16, "30 to 40": 15, "40 to 50": 14, "50 to 60": 14, "60 to 70": 11, "70 to 80": 6, "80 to 90": 3, "90 to 100": 2, "over 100": 5}, "percent_of_heat_by_branch": {"1": 16, "2": 21, "3": 18, "4": 10, "5": 10, "6": 11, "7 to 21": 15}, "modes_that_carry_the_most_heat": [{"branch": 3, "at": "q = (1/13, 0, 0)", "equivalent_wavevectors": 6, "frequency_cm-1": 28, "speed_km_per_s": 3.6, "lifetime_ps": 29, "percent_of_heat": 2.7}, {"branch": 3, "at": "q = (0, 1/13, 1/3)", "equivalent_wavevectors": 6, "frequency_cm-1": 29, "speed_km_per_s": 3.5, "lifetime_ps": 27, "percent_of_heat": 2.1}, {"branch": 3, "at": "q = (1/13, 0, 1/3)", "equivalent_wavevectors": 6, "frequency_cm-1": 28, "speed_km_per_s": 3.6, "lifetime_ps": 26, "percent_of_heat": 2.1}, {"branch": 2, "at": "q = (1/13, 0, 0)", "equivalent_wavevectors": 6, "frequency_cm-1": 15, "speed_km_per_s": 1.9, "lifetime_ps": 54, "percent_of_heat": 1.5}, {"branch": 1, "at": "q = (1/13, 0, 1/3)", "equivalent_wavevectors": 6, "frequency_cm-1": 13, "speed_km_per_s": 1.9, "lifetime_ps": 55, "percent_of_heat": 1.3}, {"branch": 1, "at": "q = (1/13, 0, 0)", "equivalent_wavevectors": 6, "frequency_cm-1": 10, "speed_km_per_s": 1.6, "lifetime_ps": 63, "percent_of_heat": 1.3}, {"branch": 2, "at": "q = (1/13, 1/13, 1/3)", "equivalent_wavevectors": 12, "frequency_cm-1": 28, "speed_km_per_s": 2.2, "lifetime_ps": 29, "percent_of_heat": 1.2}, {"branch": 2, "at": "q = (1/13, 0, 1/3)", "equivalent_wavevectors": 6, "frequency_cm-1": 16, "speed_km_per_s": 1.9, "lifetime_ps": 48, "percent_of_heat": 1.2}], "heat_capacity_weighted_anharmonic_linewidth_percent_of_frequency": 4.1, "cubic_forces_at_classical_thermal_displacements_percent_of_harmonic": 28, "four_phonon_percent_of_heat_carrying_phonons_scattering": 23, "tunnelling_percent_of_conductivity": 4}, "ground_state": {"method": "r²SCAN+rVV10", "program": "dft", "energy_above_hull_meV_per_atom": 0, "magnetic_order": "none"}, "notes_on_the_results": {"notes": ["The conductivity would be 37% higher without four-phonon scattering, and 8% lower in the relaxation-time approximation.", "Our own correction for the longest sound waves, which phono3py's mesh samples poorly, gives 7% of the conductivity.", "The grains' walls are taken to scatter every phonon. The conductivity in grains includes 0.12 W/(m K) of tunnelling, which was calculated again with the walls' scattering added to the modes' widths. The values by axis within one grain include tunnelling.", "Tunnelling isn't calculated again for the mean values without four-phonon scattering and with one isotope of each element, but is held at 0.13 W/(m K).", "By the fitted force constants, the lowest optical mode at Γ is 27 cm⁻¹, moving the atoms mostly perpendicular to c, with 62% of its kinetic energy on In and 38% on Se (38% on Se1); and the lowest mode of the waves that double the cell, at q = (0, 0, 3/2), is 15 cm⁻¹, moving the atoms mostly perpendicular to c, with 62% of its kinetic energy on Se (41% on Se2 and 21% on Se1) and 31% on In. Under 40 cm⁻¹ the fit can be off by tens of cm⁻¹, and can hide a weak instability. A mode can be low because its atoms are heavy, so these shares needn't show which atom is held most loosely.", "At 600 K its phonons are strongly damped. Heat then also shifts their frequencies, which is left out, and can change the value by a third or more.", "A separate calculation of its harmonic spectrum, by frozen waves, found no imaginary mode at its own wavevectors.", "The remaining notes are on the crystal's structure and ground state.", "At its size, the gap in r²SCAN+rVV10 is typically 20 to 40% too narrow, by our tests, and can be under half the real one."]}, "run_times": {"this_property": ["Drawing of randomly displaced supercells: 1 s on 4 vCPUs (AMD EPYC).", "r²SCAN+rVV10 single point, 70 runs: from 14 s (21 atoms, 16 k-points) to 2.2 min (35 atoms, 12 k-points) on 4 vCPUs, summing to 44 min.", "r²SCAN+rVV10 single point (35 atoms, 24 k-points): 3 s on one H100 GPU.", "r²SCAN+rVV10 single point, 47 runs: from 5 s (21 atoms, 18 k-points) to 88 s (35 atoms, 24 k-points) on 16 vCPUs, summing to 11 min.", "r²SCAN DFPT permittivity and Born charges with their ground state (7 atoms, 128 k-points, 432-point k-mesh for the density and further k-points of its own for the field's response): 46 s on 16 vCPUs (AMD EPYC).", "phono3py and FourPhonon, phonon Boltzmann transport with three-phonon scattering and randomly sampled four-phonon processes, after a fit of force constants to given forces (7 atoms, 1,521 three-phonon q-points): 3.6 min on 16 vCPUs (Intel Xeon).", "Together these used 7.1 vCPU-hours and 3 s of an H100."]}}